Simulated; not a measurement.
{"formula": "Na4NdHo3Te8", "space_group": "R-3m", "property": "relaxed structure and formation energy", "method": {"name": "r²SCAN+rVV10", "program": "our DFT code"}, "notes": ["A learned potential took the relaxation's first steps, and DFT finished it. No distortion of lower symmetry was looked for, except any that an order of spins or orbitals brings, so the crystal may be unstable against one.", "The values with spin–orbit coupling rest on a further run, with no atom moved. All the others leave it out. In our tests on six compounds, our DFT code and VASP differed by 0.01 eV per atom on average in the coupling's effect on the formation energy.", "The hull is built from a list of measured and predicted phases of these elements, in the same method. Most of those were relaxed by a learned potential and then loosely by DFT, which in a few left the potential's cell as it was.", "A label such as Na1 counts that element's sites, in the structure's order.", "The formation energy is relative to bcc Na, double hcp Nd, hcp Ho (taken without spin, though weak 5d moments would lower that metal by about 20 meV per atom in r²SCAN with 4f frozen) and trigonal Te.", "Our list of phases has no other structure of this formula, so none was compared.", "Nd and Ho are calculated as trivalent, with their 4f electrons held in the core, so those moments and levels are left out. Their PAW files are pslibrary's, regenerated with an added f projector that was set by agreement with VASP.", "Holding 4f in the core leaves false steps in formation energy from one lanthanide to the next. The energy above the hull mostly cancels these steps. A frozen 4f shell overstates the lanthanides' contraction. In our r²SCAN tests against measured cells, insulators' volumes were typically 2% too large with Pr or Nd and 1 to 2% too small with Dy to Tm, against 0.5% too large with Y, La or Lu.", "The gap in r²SCAN+rVV10 is typically 20 to 30% too narrow, by our tests.", "With spin–orbit coupling a gap in r²SCAN+rVV10 is usually too narrow, so it needn't be nearer the real one than the gap without.", "Its values with spin–orbit coupling are our DFT code's without it, plus the changes that VASP finds in r²SCAN, since our DFT code can't add it with our PAW files that hold 4f electrons in the core."], "caution": "Some of these results are doubtful; see the notes after them.", "structure": {"cell": {"a": 8.815, "c": 22.284}, "sites": [["Na", "3a", 0, 0, 0], ["Na", "9e", 0.5, 0, 0], ["Nd", "3b", 0, 0, 0.5], ["Ho", "9d", 0.5, 0, 0.5], ["Te", "6c", 0, 0, 0.2443], ["Te", "18h", 0.1628, 0.8372, 0.0875]], "relaxed_in": "r²SCAN+rVV10", "before_relaxation": {"source": "a calculated one from the Alexandria database", "space_group": "R-3m", "cell": {"a": 8.896, "c": 22.703}, "sites": [["Na", "3a", 0, 0, 0], ["Na", "9e", 0.5, 0, 0], ["Nd", "3b", 0, 0, 0.5], ["Ho", "9d", 0.5, 0, 0.5], ["Te", "6c", 0, 0, 0.2433], ["Te", "18h", 0.1629, 0.8371, 0.0887]]}}, "values": {"formation_energy_eV_per_atom": -1.562, "energy_above_hull_meV_per_atom": 3, "band_gap_eV": 1.42, "density_g_per_cm3": 5.82, "volume_Å3_per_atom": 31.24, "magnetic_order_without_4f_moments": "none", "formation_energy_with_spin_orbit_eV_per_atom": -1.548, "band_gap_with_spin_orbit_eV": 1.11, "dimensions_of_bonding": 3, "is_polar": false, "nearest_neighbours_Å": {"Ho–Te": 3.07, "Nd–Te": 3.14, "Na–Te": 3.16}, "neighbours": {"Na1": "6 Te at 3.16 Å [NaTe₆ octahedron, angles 86 to 94°]", "Na2": "6 Te at 3.23 Å [NaTe₆ octahedron, angles 86 to 94°]", "Nd": "6 Te at 3.14 Å [NdTe₆ octahedron]", "Ho": "6 Te (4 at 3.07 and 2 at 3.08 Å) [HoTe₆ octahedron]", "Te1": "3 Ho at 3.08 Å and 3 Na at 3.23 Å", "Te2": "2 Ho at 3.07 Å, 1 Nd at 3.14 Å and 3 Na (1 at 3.16 and 2 at 3.23 Å)"}, "lowest_mixture_of_other_formulas": [{"formula": "NaHoTe2", "space_group": "R-3m", "share_of_atoms": 0.75, "formation_energy_eV_per_atom": -1.561, "structure_is_by_analogy": true}, {"formula": "NaNdTe2", "space_group": "R-3m", "share_of_atoms": 0.25, "formation_energy_eV_per_atom": -1.579, "structure_is_by_analogy": true}], "energy_above_that_mixture_meV_per_atom": 3}, "notes_on_the_results": {"notes": ["Through its 6 Te, Na1 shares edges with 6 Na and 6 Ho, and corners with 6 Nd. Through its 6 Te, Na2 shares edges with 6 Na, 2 Nd and 4 Ho, and corners with 6 Ho. Through its 6 Te, Nd shares edges with 6 Na and 6 Ho, and corners with 6 Na. Through its 6 Te, Ho shares edges with 6 Na, 2 Nd and 4 Ho, and corners with 6 Na.", "No moments survive from a start with parallel spins.", "Whether the band gap is direct is left open, since the calculated cell is nearly 4 copies of a smaller one, whose bands it folds together.", "In VASP's r²SCAN, the gap with spin–orbit coupling is 1.14 eV, against 1.45 eV without it. Its band edges weren't searched for again with spin–orbit coupling, so its gap with that may be too wide."], "on_the_method": {"known_error": "On compounds with a large volume per atom in our tests, it missed measured formation enthalpies by 0.06 eV per atom and volumes by 1.7% on average. Its competing phases and elements may have used any of our builds. Put on one zero, their energies agreed within 0.13 meV per atom in nine of ten, but about one magnetic run in fifty ended in another state."}}, "run_times": {"relaxation_and_ground_state": ["The learned potential PET-OMat, first guess at the structure, which DFT may not use (16 atoms): 6 s on 4 vCPUs (Intel Xeon).", "Our DFT code, r²SCAN+rVV10 single point (16 atoms, 25 k-points, spin-polarised): 11 s on 4 vCPUs (AMD EPYC).", "Our DFT code, r²SCAN+rVV10 single point (16 atoms, 108 k-points): 11 s on 16 vCPUs (Intel Xeon).", "Our DFT code, r²SCAN+rVV10 relaxation (16 atoms, 25 k-points, 6 steps): 10 s on 16 vCPUs (Intel Xeon).", "Our DFT code, r²SCAN+rVV10 single point with band energies (16 atoms, 25 k-points, bands at 35 k-points): 13 s on 16 vCPUs (Intel Xeon).", "Our DFT code, r²SCAN+rVV10 single point with band energies (16 atoms, 25 k-points, bands at 3 k-points): 8 s on 4 vCPUs (AMD EPYC)."]}}